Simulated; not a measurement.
{"formula": "Mn3TiS6", "space_group": "R3", "property": "plasma frequency and Fermi velocity", "method": {"name": "r²SCAN", "program": "The DFT code and BoltzTraP2 26.3.1", "known_error": "In our tests on 28 metals, its plasma frequencies missed the measured ones by 13% in the median and were mostly too high, most of all in the magnets Fe and FeSn, at 1.7 and 2.6 times the measured."}, "notes": ["BoltzTraP2 interpolated the bands from 568 irreducible k-points. The sums over the Fermi surface are at 300 K, without spin–orbit coupling. The plasma frequency is Drude's, unscreened. All electrons are taken to have one mean free path λ, which isn't calculated. Correlations that make electrons heavier are left out.", "These are the figures of the magnetic order that is given, and can change much with that order.", "The remaining notes are on the crystal's structure and ground state.", "Without a U, r²SCAN can turn an insulating sulfide or selenide with moments into a metal, as r²SCAN did GaV₄S₈ in our tests, though most such metals had no gap in HSE06 either.", "r²SCAN can give a metal moments that are too large, or that the real one lacks, and can choose the wrong order."], "caution": "Some of these results are doubtful; see the notes after them.", "structure": {"cell": {"a": 6.145, "c": 16.817}, "sites": [["Mn", "3a", 0, 0, 0], ["Mn", "3a", 0, 0, 0.1911], ["Mn", "3a", 0, 0, 0.495], ["Ti", "3a", 0, 0, 0.6857], ["S", "9b", -0.007, 0.3097, 0.0898], ["S", "9b", 0.015, 0.697, 0.5919]], "relaxed_in": "r²SCAN", "starting_structure": "a calculated one from the Alexandria database"}, "values": {"plasma_frequency_eV": 0.97, "rms_fermi_velocity_1e5_m_per_s": 1.68, "resistivity_times_mean_free_path_1e-16_ohm_m2": 96.7, "lowest_plasma_frequency_eV": 0.91, "highest_plasma_frequency_eV": 1.08, "resistivity_times_mean_free_path_along_best_axis_1e-16_ohm_m2": 80.0, "resistivity_times_mean_free_path_along_worst_axis_1e-16_ohm_m2": 108, "spin_polarisation_of_current_percent": 100}, "ground_state": {"method": "r²SCAN", "program": "dft", "energy_above_hull_meV_per_atom": 61, "magnetic_order": "ferromagnetic", "kind_of_order_is_decided_in_this_method": false}, "notes_on_the_results": {"notes": ["The plasma frequency is 0.91 eV in the ab plane and 1.08 along c, with a root mean square of 0.97.", "The resistivity times λ is 108 × 10⁻¹⁶ Ω m² in the ab plane and 80.0 along c, with a harmonic mean of 96.7.", "The mean plasma frequency is 0.97 eV for the majority spin and 0.00 eV for the minority spin, which add in squares. In these sums the two spins have 0.23 and 0.00 states per eV and atom. With one relaxation time, the current's spin polarisation is 100%, in favour of the majority spin.", "In this method it has few carriers, whose number rests on a slight overlap of the bands, so these figures are only rough.", "The remaining notes are on the crystal's structure and ground state.", "The magnetic order is undecided, since the lowest states are too close to rank with confidence.", "The Mn and Ti ions lie on a symmetry axis and, by a rough count from the net moment, may have their d level partly filled, and no run started from a Jahn–Teller distortion that alternates from ion to ion. So r²SCAN could have missed a gap that needs such a distortion, or an order of the orbitals or charges."]}, "run_times": {"this_property": ["r²SCAN single point with band energies, 5 runs (10 atoms, 8×8×8 k-mesh, spin-polarised): from 21 s (bands at 74 k-points) to 52 s (bands at 320 k-points) on 16 vCPUs (AMD EPYC), summing to 3.1 min.", "BoltzTraP2, band interpolation and Boltzmann transport, 3 runs (10 atoms, 4 bands): from 3 s (74 irreducible k-points) to 3 s (568 irreducible k-points) on 4 vCPUs (Intel Xeon), summing to 9 s.", "Together these used 51 vCPU-minutes."]}}